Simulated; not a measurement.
{"material": "amorphous Hf₄₉La₂₁Zr₁₇Al₁₃ oxynitride with 6% N", "family": "amorphous high-κ oxides", "design": {"base": "Hf", "second": "Zr", "second_percent": 17, "third": "Al", "third_percent": 13, "fourth": "La", "fourth_percent": 21, "nitrogen": 6}, "nominal_atomic_percent": {"Al": 4.68, "Hf": 17.65, "La": 7.56, "N": 3.84, "O": 60.15, "Zr": 6.12}, "method": "One cell of this glass, which learned potentials quenched from the melt and DFT then relaxed. One cell's values scatter about the glass's. Springs kept the hot anions from pairing. So fast a quench leaves more disorder than a real glass has, and the composition may really crystallise or unmix. VASP then calculated the cells in r²SCAN+rVV10 at one k-point, without spin. A cell counts as relaxed if no force is over 0.15 eV/Å. A learned potential proposes how the ions follow a strain or a field, and directions in which it slides are pinned. That can leave one cell's modulus a fifth too high. The moduli are Voigt's averages, an upper bound. Neighbours are counted within 1.32 times the cation's usual distance to its three nearest anions, and their means are over the cations. The mean bond length averages each kind of bond's median. The formation energy is from the elements' crystals and molecules, whose runs had their own cutoff and k-meshes, with no correction. The electrons' responses are plain r²SCAN's. The spectrum is of independent electrons on a finer mesh, with the empty bands raised by HSE06's shift. Tauc's line is fitted where α is 30,000 to 200,000 per cm, and no gap is given where it ends well below the cells' lowest transitions. The index is at 633 nm, from ε∞ in a finite field, with that spectrum's dispersion.", "check_against_measurements": {"summary": "Against measurements on dense films and bulk glasses of oxides and oxynitrides, this method's mean error, and its root-mean-square error in a change, were: density 1% low and 5% (45 cases); Young's modulus 18% low and 21% (29 cases); index 1% high and 3% (34 cases); dielectric constant κ 3% low and 37% (76 cases); Tauc gap 13% low and 23% (31 cases, and 1 with no value). Over amorphous materials of all sorts, they were 1% high and 2% for 50 bond lengths, and 1% high and 13% for 53 coordination numbers. No formation energy or thermal conductivity was compared.", "properties": {"density": {"bar": "met", "least_change_taken_as_resolved": "12%"}, "Young's modulus": {"bar": "missed, with an error in a change of 21% (23% among films), against a bar of 11% and 64% for predicting no change", "least_change_taken_as_resolved": "26%"}, "refractive index": {"bar": "missed, with an error in a change of 4.1% among films, against a bar of 3.5% and 19% for predicting no change", "least_change_taken_as_resolved": "7%"}, "dielectric constant κ": {"bar": "missed, with an error in a change of 37% (45% among films), against a bar of 15% and 90% for predicting no change", "least_change_taken_as_resolved": "57%"}, "Tauc gap": {"bar": "missed, with an error in a change of 23%, against a bar of 9% and 39% for predicting no change", "least_change_taken_as_resolved": "26%"}, "mean bond length": {"bar": "missed, with an error in a change of 2.7% among films, against a bar of 2% and 22% for predicting no change", "least_change_taken_as_resolved": "4%"}, "mean coordination number": {"bar": "missed, with an error in a change of 13% (15% among films), against a bar of 10% and 69% for predicting no change", "least_change_taken_as_resolved": "17%"}}}, "atoms_in_the_cell": {"Al": 5, "Hf": 17, "La": 7, "N": 4, "O": 58, "Zr": 6}, "density_g_per_cm3": 7.265, "youngs_modulus_gpa": 118.552, "mean_coordination": 6.029, "mean_bond_length_angstrom": 2.163, "formation_energy_ev_per_atom": -3.519, "bulk_modulus_gpa": 107.742, "shear_modulus_gpa": 45.021, "failures": [], "structure_from_the_learned_potential": {"cubic_cell_side_angstrom": 10.915, "positions_angstrom": {"Al": [[2.422, 2.444, 4.206], [8.154, 10.645, 2.334], [7.636, 10.363, 10.422], [9.419, 10.148, 5.766], [4.044, 3.915, 1.575]], "Hf": [[10.342, 7.801, 10.545], [2.441, 1.149, 9.663], [6.304, 10.111, 5.499], [4.854, 4.04, 9.691], [8.802, 2.01, 5.972], [4.839, 9.616, 2.857], [9.451, 5.173, 7.492], [9.412, 5.153, 1.9], [5.011, 0.972, 0.578], [3.785, 5.186, 4.231], [10.198, 2.225, 3.245], [10.39, 10.888, 8.851], [6.32, 4.192, 6.911], [4.761, 9.109, 9.854], [6.653, 1.038, 7.992], [2.339, 8.171, 4.64], [1.033, 2.452, 6.886]], "La": [[1.281, 10.713, 1.75], [2.526, 6.85, 1.207], [7.644, 8.084, 8.098], [8.312, 3.149, 10.232], [6.184, 2.474, 3.544], [7.496, 6.695, 4.577], [6.49, 6.845, 0.968]], "N": [[3.411, 10.397, 9.023], [7.926, 0.026, 6.657], [4.602, 4.913, 7.856], [2.517, 8.736, 6.686]], "O": [[3.689, 3.219, 3.204], [1.276, 1.695, 3.141], [7.43, 5.906, 7.183], [2.045, 6.494, 8.352], [10.113, 4.342, 9.381], [6.831, 8.665, 10.256], [7.247, 0.416, 0.975], [5.446, 2.944, 1.141], [0.532, 0.689, 10.387], [8.533, 8.965, 1.979], [0.851, 9.367, 3.931], [2.542, 1.508, 5.716], [6.471, 4.922, 10.423], [0.77, 7.094, 5.623], [4.249, 7.392, 10.781], [9.17, 9.487, 9.928], [10.203, 1.664, 7.555], [7.611, 5.364, 2.605], [5.21, 0.082, 6.996], [3.056, 8.74, 2.696], [2.953, 0.951, 0.713], [8.401, 0.87, 9.363], [10.076, 6.547, 3.274], [2.236, 4.058, 5.073], [2.106, 6.294, 3.601], [6.652, 8.312, 6.026], [1.441, 0.588, 7.816], [8.388, 2.676, 4.086], [6.03, 0.027, 9.659], [9.798, 0.426, 2.296], [6.019, 8.026, 3.062], [10.722, 3.005, 5.278], [7.003, 10.785, 3.718], [0.743, 6.158, 10.754], [9.88, 6.971, 8.429], [3.224, 4.464, 0.089], [4.295, 9.843, 4.855], [9.92, 0.654, 4.907], [0.664, 8.937, 9.345], [0.509, 4.602, 7.178], [9.434, 5.471, 5.526], [0.37, 8.459, 1.279], [5.202, 7.989, 8.207], [1.904, 3.005, 8.728], [0.033, 4.213, 2.989], [4.83, 9.837, 0.845], [3.932, 6.806, 5.408], [9.237, 3.177, 1.436], [4.836, 0.77, 2.629], [4.267, 2.096, 9.824], [5.681, 4.633, 4.98], [8.996, 8.762, 4.794], [8.364, 3.51, 7.367], [6.583, 2.258, 6.077], [8.977, 6.452, 0.413], [10.316, 9.579, 7.157], [6.352, 2.926, 8.671], [4.415, 5.495, 2.315]], "Zr": [[3.855, 6.8, 7.433], [3.167, 10.623, 6.944], [1.152, 4.84, 9.236], [0.388, 5.198, 4.763], [10.124, 8.494, 3.115], [0.779, 8.043, 7.512]]}}, "structure_relaxed_by_dft": {"cubic_cell_side_angstrom": 10.904, "positions_angstrom": {"Al": [[2.427, 2.448, 4.208], [8.145, 10.629, 2.328], [7.633, 10.369, 10.401], [9.409, 10.129, 5.758], [4.028, 3.913, 1.56]], "Hf": [[10.328, 7.796, 10.537], [2.425, 1.153, 9.66], [6.292, 10.099, 5.488], [4.849, 4.041, 9.679], [8.794, 2.002, 5.97], [4.837, 9.626, 2.852], [9.435, 5.148, 7.505], [9.403, 5.15, 1.905], [5.006, 0.976, 0.567], [3.772, 5.184, 4.212], [10.197, 2.218, 3.241], [10.388, 10.875, 8.838], [6.31, 4.186, 6.9], [4.765, 9.105, 9.836], [6.644, 1.049, 7.981], [2.356, 8.174, 4.631], [1.028, 2.451, 6.882]], "La": [[1.286, 10.698, 1.763], [2.522, 6.848, 1.21], [7.661, 8.092, 8.076], [8.296, 3.141, 10.237], [6.211, 2.535, 3.508], [7.497, 6.674, 4.578], [6.492, 6.857, 0.972]], "N": [[3.409, 10.391, 9.013], [7.91, 10.898, 6.652], [4.599, 4.915, 7.839], [2.52, 8.717, 6.686]], "O": [[3.669, 3.227, 3.182], [1.277, 1.691, 3.152], [7.436, 5.886, 7.184], [2.05, 6.487, 8.348], [10.101, 4.327, 9.381], [6.832, 8.674, 10.226], [7.253, 0.429, 0.971], [5.441, 2.955, 1.115], [0.525, 0.68, 10.386], [8.519, 8.946, 1.967], [0.843, 9.352, 3.943], [2.551, 1.521, 5.719], [6.469, 4.929, 10.416], [0.783, 7.088, 5.619], [4.243, 7.387, 10.765], [9.161, 9.481, 9.916], [10.193, 1.652, 7.543], [7.592, 5.338, 2.605], [5.213, 0.077, 6.995], [3.043, 8.759, 2.677], [2.96, 0.932, 0.715], [8.388, 0.866, 9.341], [10.046, 6.536, 3.282], [2.242, 4.057, 5.074], [2.11, 6.298, 3.584], [6.632, 8.294, 6.016], [1.437, 0.582, 7.81], [8.393, 2.682, 4.086], [6.022, 0.045, 9.657], [9.794, 0.409, 2.304], [6.01, 8.028, 3.061], [10.712, 2.997, 5.276], [7.007, 10.773, 3.716], [0.729, 6.154, 10.751], [9.872, 6.957, 8.434], [3.191, 4.452, 0.079], [4.263, 9.822, 4.853], [9.911, 0.646, 4.903], [0.666, 8.923, 9.342], [0.507, 4.6, 7.172], [9.423, 5.444, 5.529], [0.373, 8.45, 1.283], [5.206, 8.002, 8.187], [1.888, 2.992, 8.726], [0.039, 4.206, 2.987], [4.844, 9.826, 0.847], [3.928, 6.799, 5.396], [9.219, 3.164, 1.446], [4.861, 0.788, 2.632], [4.251, 2.096, 9.816], [5.669, 4.626, 4.969], [8.982, 8.741, 4.794], [8.348, 3.478, 7.382], [6.583, 2.253, 6.067], [8.958, 6.443, 0.42], [10.297, 9.557, 7.154], [6.317, 2.937, 8.661], [4.414, 5.49, 2.295]], "Zr": [[3.858, 6.809, 7.418], [3.167, 10.612, 6.937], [1.168, 4.838, 9.235], [0.387, 5.2, 4.766], [10.112, 8.488, 3.113], [0.776, 8.028, 7.507]]}}, "run_times": ["melt and quench on the learned potential PET-MAD-S 1.6 (with VASP's single points, to correct its pressure), 6 runs (97 to 100 atoms): 3,718 to 4,695 s each on 4 vCPUs (Intel Xeon).", "r²SCAN+rVV10 relaxation in VASP, 6 runs (97 to 100 atoms): 408 to 2,100 s each on 16 vCPUs (AMD EPYC, Intel Xeon).", "r²SCAN response to a field in VASP, 4 runs (97 to 100 atoms): 1,719 to 3,006 s each on 16 vCPUs (AMD EPYC, Intel Xeon).", "r²SCAN+rVV10 force constants in VASP, 4 runs (97 to 100 atoms): 914 to 1,697 s each on 16 vCPUs (AMD EPYC, Intel Xeon).", "r²SCAN+rVV10 elastic constants in VASP, 6 runs (97 to 100 atoms): 1,038 to 2,237 s each on 16 vCPUs (AMD EPYC, Intel Xeon).", "HSE06 levels in VASP, 4 runs (97 to 100 atoms): 215 to 389 s each on 16 vCPUs (AMD EPYC, Intel Xeon).", "r²SCAN optical spectrum in VASP, 4 runs (97 to 100 atoms): 715 to 1,004 s each on 16 vCPUs (AMD EPYC, Intel Xeon)."]}